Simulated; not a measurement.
{"formula": "CaYNi10", "space_group": "Pmmm", "property": "Bader charges", "method": {"name": "r²SCAN, with Bader's analysis of the density", "program": "our DFT code", "known_error": "In our tests on over 100 crystals, our DFT code's and VASP's mean charges of an element differed by 0.01 e in the median, and by about 0.3 e at most, in perchlorates, where our DFT code's match a calculation with all the electrons."}, "notes": ["A Bader charge is not an oxidation state: in a salt it's usually smaller, and in an alloy it also counts how the atoms share the space.", "Our own script averages the atoms' charges, and gives any maximum of the density on a bond between two like atoms of a non-metal or metalloid to those atoms.", "Electrons between the atoms, as in an electride, count as an atom's unless the density has a maximum there.", "The remaining notes are on the crystal's structure and ground state.", "r²SCAN can give a metal moments that are too large, or that the real one lacks, and can choose the wrong order."], "values": {"mean_charges_e": {"Ca": 1.35, "Y": 1.74, "Ni": -0.31}, "mean_basin_volumes_Å3": {"Ca": 12.2, "Y": 14.0, "Ni": 13.4}}, "structure": {"cell": {"a": 3.902, "b": 4.864, "c": 8.418}, "sites": [["Ca", "1a", 0, 0, 0], ["Y", "1g", 0, 0.5, 0.5], ["Ni", "1d", 0.5, 0, 0.5], ["Ni", "1f", 0.5, 0.5, 0], ["Ni", "2q", 0, 0, 0.3341], ["Ni", "2r", 0, 0.5, 0.1674], ["Ni", "4v", 0.5, 0.2523, 0.2527]], "relaxed_in": "r²SCAN", "starting_structure": "a calculated one from the Alexandria database"}, "ground_state": {"method": "r²SCAN", "program": "our DFT code", "energy_above_hull_meV_per_atom": 0, "magnetic_order": "ferromagnetic"}, "run_times": {"this_property": ["Our DFT code, r²SCAN single point with Bader charges (12 atoms, 550 k-points, spin-polarised): 57 s on 16 vCPUs (AMD EPYC)."]}}